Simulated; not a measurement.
{"formula": "SrCuAgSb2", "space_group": "I-4m2", "property": "relaxed structure and formation energy", "method": {"name": "r²SCAN+rVV10", "program": "dft"}, "notes": ["A learned potential took the relaxation's first steps, and DFT finished it. No distortion of lower symmetry was looked for, except any that an order of spins or orbitals brings, so the crystal may be unstable against one.", "The values with spin–orbit coupling rest on a further run, with no atom moved. All the others leave it out.", "The hull is built from a list of measured and predicted phases of these elements, in the same method. Most of those were relaxed by a learned potential and then loosely by DFT, which in a few left the potential's cell as it was.", "In our tests the cohesive energies of 22 transition metals missed by 0.4 eV per atom on average, and a compound carries its elements' errors in proportion.", "The states at the Fermi level are averaged over about 0.1 eV.", "The formation energy is relative to fcc Sr (ferromagnetic in r²SCAN+rVV10, unlike the real metal; the moments lower that metal by about 8 meV per Sr atom), fcc Cu, fcc Ag and rhombohedral Sb.", "Our list of phases has no other structure of this formula, so none was compared."], "values": {"formation_energy_eV_per_atom": -0.419, "energy_above_hull_meV_per_atom": 103, "cohesive_energy_eV_per_atom": 3.39, "band_gap_eV": 0.0, "states_at_fermi_level_per_eV_per_atom": 0.38, "unenhanced_sommerfeld_coefficient_mJ_per_K2_per_mol_of_atoms": 0.9, "density_g_per_cm3": 6.8, "volume_Å3_per_atom": 24.53, "magnetic_order": "none", "formation_energy_with_spin_orbit_eV_per_atom": -0.418, "band_gap_with_spin_orbit_eV": 0.0, "states_at_fermi_level_with_spin_orbit_per_eV_per_atom": 0.38, "dimensions_of_bonding": 3, "is_polar": false, "nearest_neighbours_Å": {"Ag–Sb": 2.72, "Cu–Sb": 2.72, "Sr–Sb": 3.54}, "neighbours": {"Sr": "8 Sb at 3.54 Å, 4 Cu at 3.73 Å and 4 Ag at 3.73 Å", "Cu": "4 Sb at 2.72 Å, 4 Ag at 3.22 Å and 4 Sr at 3.73 Å", "Ag": "4 Sb at 2.72 Å, 4 Cu at 3.22 Å and 4 Sr at 3.73 Å", "Sb": "2 Cu at 2.72 Å, 2 Ag at 2.72 Å, 1 Sb at 2.95 Å and 4 Sr at 3.54 Å"}, "lowest_mixture_of_other_formulas": [{"formula": "SrAgSb", "space_group": "P6_3/mmc", "share_of_atoms": 0.6, "formation_energy_eV_per_atom": -0.87, "structure_is_by_analogy": true}, {"formula": "Cu", "share_of_atoms": 0.2}, {"formula": "Sb", "share_of_atoms": 0.2}], "energy_above_that_mixture_meV_per_atom": 103}, "structure": {"cell": {"a": 4.559, "c": 11.8}, "sites": [["Sr", "2a", 0, 0, 0], ["Cu", "2c", 0, 0.5, 0.25], ["Ag", "2d", 0, 0.5, 0.75], ["Sb", "4e", 0, 0, 0.3751]], "relaxed_in": "r²SCAN+rVV10", "before_relaxation": {"source": "a calculated one from the Alexandria database", "space_group": "I-4m2", "cell": {"a": 4.574, "c": 12.17}, "sites": [["Sr", "2a", 0, 0, 0], ["Cu", "2c", 0, 0.5, 0.25], ["Ag", "2d", 0, 0.5, 0.75], ["Sb", "4e", 0, 0, 0.3761]]}}, "notes_on_the_results": {"notes": ["No lower state came from starting with parallel spins."], "on_the_method": {"known_error": "On compounds with a large volume per atom in our tests, it missed measured formation enthalpies by 0.06 eV per atom and volumes by 1.7% on average. Its competing phases and elements may have used any of our builds. Put on one zero, their energies agreed within 0.13 meV per atom in nine of ten, but about one magnetic run in fifty ended in another state."}}, "run_times": {"relaxation_and_ground_state": ["The learned potential PET-MAD, first guess at the structure, which DFT may not use (5 atoms): 13 s on 4 vCPUs (AMD EPYC).", "r²SCAN+rVV10 single point, 5 runs (5 atoms): from 7 s (256 k-points, light settings) to 16 s (864 k-points) on 4 vCPUs (AMD EPYC), summing to 56 s.", "r²SCAN+rVV10 relaxation (5 atoms, 288 k-points, 5 steps): 16 s on 4 vCPUs (AMD EPYC).", "r²SCAN+rVV10 single point with band energies (5 atoms, 400 k-points, bands at 153 k-points): 50 s on 4 vCPUs (Intel Xeon).", "r²SCAN+rVV10 single point with density of states (5 atoms, 147 k-points, 1,176-point k-mesh for the density of states): 19 s on 4 vCPUs (Intel Xeon).", "r²SCAN+rVV10+SOC single point with density of states (5 atoms, 147 k-points, 1,176-point k-mesh for the density of states): 21 s on 16 vCPUs (AMD EPYC).", "Together these used 16 vCPU-minutes."]}}